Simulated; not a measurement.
{"formula": "La2Ni4BiAs3", "space_group": "P-4m2", "property": "orbital make-up of the electronic states", "method": {"name": "r²SCAN, with Löwdin's projections of the states", "program": "our DFT code", "known_error": "In our tests on 61 crystals, our DFT code and VASP agreed within 0.05 eV on a centre and 1 point on a share nine times in ten, but another choice of orbitals often changes a share by 10 to 60% of itself, and typically moves a centre by 0.1 eV, or by 0.3 for an early metal's d and 0.7 for a metal's p."}, "notes": ["Our DFT code projects the states on free atoms' orbitals, made orthogonal by Löwdin's method, and our own script averages over energy, so counts and shares are approximate.", "A shell's centre is the mean energy of the middle 80% of its filled states, over all its element's atoms, and its marks are the means around their 10% and 90% points. Its count includes its share of the bonds, so a formally empty shell has one too.", "Energies are from the Fermi level, and states are counted down to −12 eV, or −17 for La 5d, Bi 6s, Bi 6p, As 4s and As 4p. A shell may have gaps between its marks, so its centre is a mean and needn't be a level. Weight in a distant band can pull a mark far out, and the centre too.", "Densities of states are of both spins, and are converged to about 5%, except beside narrow peaks and in dips. Those at the Fermi level are averaged over about 0.1 eV, so beside a steep edge they take in its tail.", "The rest of the states lies in shells that aren't named, such as most elements' outer s, or in no orbital, as between the atoms. Most metals' empty p shells aren't projected on, so their neighbours' counts and shares take in part of that weight.", "The d shell of La is wide enough to take in part of the neighbours' states, so its weight in the filled states and at the Fermi level can be too high.", "The f shell of La is empty in the free atom, so its count is mixed in from other states, and its weight in the filled states and at the Fermi level depends much on the projection.", "These states are calculated without spin–orbit coupling, which would split Bi 6p."], "structure": {"cell": {"a": 4.326, "c": 9.759}, "sites": [["La", "2g", 0, 0.5, 0.2276], ["Ni", "1a", 0, 0, 0], ["Ni", "1b", 0.5, 0.5, 0], ["Ni", "2g", 0, 0.5, 0.6372], ["Bi", "1c", 0.5, 0.5, 0.5], ["As", "1d", 0, 0, 0.5], ["As", "2g", 0, 0.5, 0.8788]], "relaxed_in": "r²SCAN", "starting_structure": "a calculated one from the Alexandria database"}, "values": {"filled_shells": {"La 5d": {"electrons_per_atom": 2.3, "centre_eV": null, "lower_mark_eV": null, "upper_mark_eV": -0.5}, "La 4f": {"electrons_per_atom": 0.2, "centre_eV": -1.85, "lower_mark_eV": -4.9, "upper_mark_eV": -0.3}, "Ni 3d": {"electrons_per_atom": 8.9, "centre_eV": -1.86, "lower_mark_eV": -3.5, "upper_mark_eV": -0.7}, "Bi 6s": {"electrons_per_atom": 1.7, "centre_eV": -11.62, "lower_mark_eV": -13.5, "upper_mark_eV": -5.3}, "Bi 6p": {"electrons_per_atom": 3.2, "centre_eV": -3.99, "lower_mark_eV": null, "upper_mark_eV": -1.0}, "As 4s": {"electrons_per_atom": 1.6, "centre_eV": -11.58, "lower_mark_eV": -12.5, "upper_mark_eV": -7.4}, "As 4p": {"electrons_per_atom": 3.7, "centre_eV": -3.96, "lower_mark_eV": -5.7, "upper_mark_eV": -1.2}}, "states_at_the_fermi_level_per_eV_per_atom": 0.47, "mean_states_per_eV_per_atom_in_ranges_from_the_fermi_level": {"−1.5 to 0 eV": 0.96, "−0.3 to 0 eV": 0.57, "0 to 0.3 eV": 0.43, "0 to 1.5 eV": 0.32}, "shares_at_the_fermi_level_percent": {"Ni 3d": 50, "As 4p": 19, "La 5d": 16, "Bi 6p": 5, "La 4f": 3, "As 4s": 2, "Bi 6s": 1, "the rest": 5}, "states_at_the_fermi_level_per_eV_per_atom_of_its_element": {"La 5d": 0.38, "La 4f": 0.079, "Ni 3d": 0.59, "Bi 6s": 0.024, "Bi 6p": 0.25, "As 4s": 0.027, "As 4p": 0.3}}, "ground_state": {"method": "r²SCAN", "program": "our DFT code", "energy_above_hull_meV_per_atom": 87, "magnetic_order": "none"}, "notes_on_the_results": {"notes": ["Part of La 5d lies far down, among the s bands, which pull its lower mark down to −9.0 eV, and can pull its centre too, which comes out at −2.91 eV, so neither is given as a value.", "Part of Bi 6p lies far down, among the s bands, which pull its lower mark down to −7.6 eV, so that isn't given as a value.", "Within 1.5 eV of the Fermi level the density of states, per eV and atom and averaged over about 0.1 eV, is highest (2.17) at the lower end of that range. Within 1.5 eV of the Fermi level it is lowest (0.23) at +0.85 eV."]}, "run_times": {"this_property": ["Our DFT code, r²SCAN single point with density of states (10 atoms, 256 k-points, 1,575-point k-mesh for the density of states): 29 s on 16 vCPUs (AMD EPYC)."]}}